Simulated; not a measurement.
{"formula": "Ba7Sb4O", "space_group": "C2/m", "property": "refractive index and optical absorption", "method": {"name": "r²SCAN+rVV10 by independent particles, moved to HSE06's gap, without excitons, local fields, phonons or spin–orbit coupling", "program": "dft", "known_error": "In our tests on 54 crystals with direct gaps over 1.2 eV, it missed the refractive index measured below the gap by 3% on average, while Abbe numbers were about a quarter too high, and absorption near the edge was often only half the measured."}, "notes": ["If p, d or f levels of Sb form a band edge, spin–orbit coupling mixes them, which can brighten a weak or forbidden transition, though not one that parity forbids.", "The onsets share the error of HSE06's gap. In our tests on 150 semiconductors to which it gave 1 to 4 eV, HSE06 missed the measured gap by 0.3 eV on average, and was up to about 1 eV too narrow in ionic ones.", "Coordinates of k are in the reciprocal axes of the conventional cell.", "The remaining notes are on the crystal's structure and ground state.", "The gap in r²SCAN+rVV10 is typically 20 to 30% too narrow, by our tests."], "caution": "Some of these results are doubtful; see the notes after them.", "structure": {"cell": {"a": 18.026, "b": 5.741, "c": 12.32, "beta": 127.79}, "sites": [["Ba", "2a", 0, 0, 0], ["Ba", "4i", 0.1411, 0, 0.5372], ["Ba", "4i", 0.2906, 0, 0.1388], ["Ba", "4i", 0.4304, 0, 0.7596], ["Sb", "4i", 0.0808, 0, 0.7863], ["Sb", "4i", 0.2219, 0, 0.3361], ["O", "2b", 0, 0.5, 0]], "relaxed_in": "r²SCAN+rVV10", "starting_structure": "a calculated one from the Alexandria database"}, "values": {"refractive_index_at_long_wavelengths": 2.71, "electronic_permittivity": 7.33, "refractive_index_at_589_nm": 3.24, "refractive_index_at_589_nm_by_polarisation": {"at 22° from a": 3.14, "along b": 3.2, "at 60° from c": 3.38}, "birefringence_at_long_wavelengths": 0.035, "birefringence_at_589_nm": 0.239, "abbe_number": null, "onset_of_direct_absorption_at_1_per_μm_eV": 1.72, "onset_above_band_gap_eV": 0.17, "onset_of_direct_absorption_at_10_per_μm_eV": 1.82, "direct_absorption_at_589_nm_per_μm": 8.8, "efficiency_of_an_ideal_solar_cell_0.5_μm_thick_by_direct_absorption_percent": 25.1}, "ground_state": {"method": "r²SCAN+rVV10", "program": "dft", "energy_above_hull_meV_per_atom": 106, "magnetic_order": "none"}, "notes_on_the_results": {"notes": ["Every transition is moved up by 0.33 eV, which makes the least direct gap 1.72 eV, as in HSE06. The band gap in HSE06 is 1.54 eV, and without phonons nothing is absorbed between the two.", "The transition across r²SCAN+rVV10's least direct gap, at a point near k = (0.83, 0.28, −0.61), is weak: its Kane energy 2|p|²/m is 0.22 eV, as a mean over polarisations. The first transition at that point whose mean Kane energy is 1 eV or more lies 1.44 eV higher.", "Up to 9 eV, the mean ε₂, smoothed by 0.1 eV, has peaks of 9.2 at 3.4 eV and 8.8 at 4.1 eV.", "Light of 589 nm lies above the direct gap, so the index there is the real part of a complex one, which we haven't tested and which can change fast with the wavelength. The mean index rises by 0.0713 from 656 to 486 nm, for an Abbe number of 31.5, which doesn't count, since the crystal absorbs at or near those wavelengths.", "Sunlight (AM1.5G) offers 27.5 mA/cm² above the band gap of 1.54 eV, of which a film 500 nm thick on a mirror, with no reflection at its front, absorbs 22.0 by direct transitions. With only the radiative loss of a perfect absorber with that gap, a film's efficiency would be 25.1%.", "Spin–orbit coupling, which is left out, narrows the least direct gap by 0.06 eV, and may move the onsets by as much."]}, "run_times": {"this_property": ["HSE06 single point with band energies (12 atoms, 36 k-points, bands at 6 k-points): 24 s on 32 vCPUs (AMD EPYC).", "r²SCAN+rVV10 single point with independent-particle optics (12 atoms, 40 k-points, 20-point k-mesh for the optics, 187 bands, k·p interpolation between the k-points): 2.7 min on 4 vCPUs (AMD EPYC).", "r²SCAN+rVV10 single point with independent-particle optics (12 atoms, 40 k-points, 1 k-point for the optics, 57 empty bands): 89 s on 4 vCPUs (AMD EPYC).", "Together these used 29 vCPU-minutes."]}}